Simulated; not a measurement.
{"formula": "Sr2Pd4SnSb3", "space_group": "P-4m2", "property": "relaxed structure and formation energy", "method": {"name": "r²SCAN", "program": "dft", "known_error": "On compounds other than oxides and halides in our tests, it missed measured formation enthalpies by 0.06 eV per atom and volumes by 1.6% on average. Its competing phases and elements may have used any of our builds. Put on one zero, their energies agreed within 0.13 meV per atom in nine of ten, but about one magnetic run in fifty ended in another state."}, "notes": ["A learned potential took the relaxation's first steps, and DFT finished it. No distortion of lower symmetry was looked for, except any that an order of spins or orbitals brings, so the crystal may be unstable against one.", "The values with spin–orbit coupling rest on a further run, with no atom moved. All the others leave it out.", "The hull is built from a list of measured and predicted phases of these elements, in the same method. Most of those were relaxed by a learned potential and then loosely by DFT, which in a few left the potential's cell as it was.", "In our tests the cohesive energies of 22 transition metals missed by 0.4 eV per atom on average, and a compound carries its elements' errors in proportion.", "The states at the Fermi level are averaged over about 0.1 eV.", "A label such as Pd1 counts that element's sites, in the structure's order.", "Our list of phases has no other structure of this formula, so none was compared.", "r²SCAN puts grey tin, the reference for Sn, about 0.1 eV per atom too far below white tin, the metal (against the real difference in Mehl et al., arXiv:2010.07168). So a metal's formation energy can be about 0.1 eV too high for each Sn atom, as our fit to measured intermetallics also finds, with a wide scatter. That changes its energy above the hull only where elemental Sn is a competing phase."], "values": {"formation_energy_eV_per_atom": -0.821, "energy_above_hull_meV_per_atom": 0, "cohesive_energy_eV_per_atom": 3.91, "band_gap_eV": 0.0, "states_at_fermi_level_per_eV_per_atom": 0.47, "unenhanced_sommerfeld_coefficient_mJ_per_K2_per_mol_of_atoms": 1.12, "density_g_per_cm3": 7.73, "volume_Å3_per_atom": 23.3, "magnetic_order": "none", "formation_energy_with_spin_orbit_eV_per_atom": -0.816, "band_gap_with_spin_orbit_eV": 0.0, "states_at_fermi_level_with_spin_orbit_per_eV_per_atom": 0.48, "dimensions_of_bonding": 3, "is_polar": false, "nearest_neighbours_Å": {"Pd–Sb": 2.65, "Pd–Sn": 2.71, "Sr–Sb": 3.5}, "neighbours": {"Sr": "6 Sb (4 at 3.50 and 2 at 3.65 Å), 8 Pd (4 at 3.50 and 4 at 3.56 Å) and 2 Sn at 3.65 Å [1 more Sb at 4.01 Å]", "Pd1 and Pd2": "4 Sb at 2.69 Å, 4 Pd at 3.27 Å and 4 Sr at 3.50 Å", "Pd3": "3 Sb (1 at 2.65 and 2 at 2.71 Å), 2 Sn at 2.71 Å and 4 Sr at 3.56 Å", "Sn": "4 Pd at 2.71 Å, 4 Sb at 3.27 Å and 4 Sr at 3.65 Å [distorted cuboctahedron]", "Sb1": "4 Pd at 2.71 Å, 4 Sn at 3.27 Å and 4 Sr at 3.65 Å [distorted cuboctahedron]", "Sb2": "5 Pd (1 at 2.65 and 4 at 2.69 Å) and 4 Sr at 3.50 Å [1 more Sr at 4.01 Å]"}, "lowest_mixture_of_other_formulas": [{"formula": "SrPd2Sb2", "space_group": "P4/nmm", "share_of_atoms": 0.5, "formation_energy_eV_per_atom": -0.828, "structure_is_from": "the Materials Project"}, {"formula": "SrPd2SnSb", "space_group": "P2_1/m", "share_of_atoms": 0.5, "formation_energy_eV_per_atom": -0.815, "structure_is_from": "OQMD"}], "energy_above_that_mixture_meV_per_atom": 0}, "structure": {"cell": {"a": 4.622, "c": 10.905}, "sites": [["Sr", "2g", 0, 0.5, 0.2408], ["Pd", "1a", 0, 0, 0], ["Pd", "1b", 0.5, 0.5, 0], ["Pd", "2g", 0, 0.5, 0.6304], ["Sn", "1c", 0.5, 0.5, 0.5], ["Sb", "1d", 0, 0, 0.5], ["Sb", "2g", 0, 0.5, 0.8731]], "relaxed_in": "r²SCAN", "before_relaxation": {"source": "a calculated one from the Alexandria database", "space_group": "P-4m2", "cell": {"a": 4.665, "c": 10.935}, "sites": [["Sr", "2g", 0, 0.5, 0.2402], ["Pd", "1a", 0, 0, 0], ["Pd", "1b", 0.5, 0.5, 0], ["Pd", "2g", 0, 0.5, 0.6314], ["Sn", "1c", 0.5, 0.5, 0.5], ["Sb", "1d", 0, 0, 0.5], ["Sb", "2g", 0, 0.5, 0.8736]]}}, "notes_on_the_results": {"notes": ["The formation energy is relative to fcc Sr (ferromagnetic in r²SCAN, unlike the real metal; the moments lower that metal by about 8 meV per Sr atom), fcc Pd (ferromagnetic in r²SCAN, unlike the real metal; the moments lower that metal by about 10 meV per Pd atom), grey Sn and rhombohedral Sb.", "The relaxed crystal is itself among the listed phases, one from Alexandria.", "No lower state came from starting with parallel or opposed spins."]}, "run_times": {"relaxation_and_ground_state": ["The learned potential PET-MAD, first guess at the structure, which DFT may not use (10 atoms): 14 s on 4 vCPUs (AMD EPYC).", "r²SCAN single point, 8 runs: from 13 s (10 atoms, 128 k-points, light settings) to 54 s (20 atoms, 64 k-points, spin-polarised, light settings) on 4 vCPUs (AMD EPYC), summing to 3.4 min.", "r²SCAN single point, 2 runs (20 atoms, 64 k-points, spin-polarised, light settings): 18 to 27 s each on 16 vCPUs (AMD EPYC).", "r²SCAN relaxation (10 atoms, 192 k-points, 5 steps): 11 s on 16 vCPUs (AMD EPYC).", "r²SCAN single point with band energies (10 atoms, 196 k-points, bands at 111 k-points): 17 s on 16 vCPUs (AMD EPYC).", "r²SCAN single point with density of states (10 atoms, 147 k-points, 1,176-point k-mesh for the density of states): 17 s on 16 vCPUs (AMD EPYC).", "r²SCAN+SOC single point with density of states (10 atoms, 147 k-points, 1,176-point k-mesh for the density of states): 62 s on 16 vCPUs (AMD EPYC).", "Together these used 55 vCPU-minutes."]}}